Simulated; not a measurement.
{"material": "amorphous HfO₂ on Si", "family": "amorphous oxides melted in DFT on cubic channels", "design": {"channel": "Si", "host": "Hf", "guest": null, "share": 0.5, "nitrogen": 0}, "what": "one periodic stack of amorphous HfO₂ and Si(001), with two interfaces", "formula": "Hf37O90Si88", "method": "A stack is periodic, with two abrupt interfaces on Si(001), and has no native oxide, interlayer, hydrogen or fixed charge. The insulator has just enough extra anions to take the electrons of the faces' cut bonds. The insulator was first melted and quenched between the faces by the learned potential PET-MAD. It was melted again by Langevin dynamics in r²SCAN (420 eV, Γ point, steps of 3 fs, every mass set to 25 u), for 3.6 ps at 4500 K, and cooled over 8.1 ps. The channel was held as the potential had left it, and its outer three planes were freed below 1100 K. Then r²SCAN relaxed it for up to about eight steps at one k-point, with the channel's inner planes held, and lined up the two sides by the potentials at their atoms. The insulator's edges are medians over 6 cells of the glass alone, which PET-MAD quenched and r²SCAN relaxed. They are from PBE0 with 1/ε∞ of exact exchange, in one snapshot of PET-MAD's zero-point and 300 K vibrations. The channel's edges are HSE06's at r²SCAN's lattice, with the valence edge raised as spin–orbit coupling raises r²SCAN's. The code is our DFT code, but for the channel's lattice and spin–orbit shift and the glass's ε∞, which are VASP's.", "check_against_measurements": {"summary": "This method failed its check, on eight pairs whose measured values were already known, all by internal photoemission in one group. The insulator's conduction edge over the channel's valence edge was 0.46 eV off about its mean miss (root mean square), where 0.35 was asked. The same stacks gave about 0.6 without the DFT melt, and one value for every pair would give 0.22. The edge lay 0.4 eV too low on silicon, on average, with ZrO₂'s 0.9 eV too low, and 0.4 eV too high on Ge and GaAs. Barriers for holes weren't scored. The channel's gap, which the barrier for electrons subtracts, is unchecked, as are the density, the permittivity and the bonds.", "properties": {}}, "caveats": ["The channel's faces keep much of the shape that the potential gave them. In trials, about three quarters of silicon's bonds to the insulator outlasted the DFT melt, and a third of Ge's and GaAs's. A silica-rich glass may melt only in part, as half or more of a silica layer's bonds outlasted it too.", "A stack has a gap if r²SCAN gives it over 0.3 eV at its one k-point. The others are averaged in, and the mean is unsound if they are the majority.", "By our own rule, a cell is partly crystallised if its cations' strongest Bragg peak is over half a perfect crystal's. Glassy ones have 0.15 to 0.4 of it, and some lie between.", "The hybrid's gaps of these glasses can miss those of real films by about 2 eV either way. Silica's is 9.9 eV against a measured 8.9 (Afanas'ev and Stesmans, 2000)."], "against_photoemission": "In this design's mean, the insulator's conduction edge over the channel's valence edge is 0.22 eV below the median of 3 series of measurements (whose values span 0.1 eV), and the barrier for holes is 0.84 eV above the median of 6 series of measurements (whose values span 0.6 eV). Without the DFT melt, the insulator's conduction edge over the channel's valence edge is 0.30 eV below the median of 3 series of measurements (whose values span 0.1 eV), and the barrier for holes is 0.92 eV above the median of 6 series of measurements (whose values span 0.6 eV).", "this_stack": {"electron_barrier_ev": 1.922, "hole_barrier_ev": 3.193, "r2scan_gap_at_one_k_point_ev": 1.386}, "mean_of_all_stacks": {"electron_barrier_ev": 1.695, "hole_barrier_ev": 3.421, "percent_with_a_gap": 100.0}, "partly_crystallised": false, "strongest_bragg_peak_of_the_cations": 0.364, "mean_atom_of_the_channel_faces": {"bonds_to_insulator_anions": 2.0, "bonds_to_insulator_cations": 0.0, "bonds_along_the_face": 0.0, "share_with_under_four_bonds": 0.062}, "largest_force_left_ev_angstrom": 0.219, "without_the_dft_melt": {"electron_barrier_ev": 1.632, "hole_barrier_ev": 3.483}, "share_of_face_bonds_that_outlasted_the_dft_melt": 0.53, "share_of_insulator_bonds_that_outlasted_it": 0.14, "oxygen_oxygen_bonds": 0, "structure_from_learned_potential": {"lattice_angstrom": [[10.88, 0.0, 0.0], [0.0, 10.88, 0.0], [0.0, 0.0, 29.631]], "sites_fractional": [["Si", 0.9841, 0.9776, 0.4581], ["Si", 0.2643, 0.257, 0.4599], ["Si", 0.026, 0.5181, 0.4648], ["Si", 0.2348, 0.7201, 0.4566], ["Si", 0.5281, 0.0172, 0.4625], ["Si", 0.7335, 0.2276, 0.4642], ["Si", 0.486, 0.4478, 0.4686], ["Si", 0.7658, 0.7666, 0.4582], ["Si", 0.1251, 0.373, 0.4158], ["Si", 0.3796, 0.1195, 0.4153], ["Si", 0.1267, 0.8675, 0.4131], ["Si", 0.3861, 0.6096, 0.4183], ["Si", 0.6258, 0.3636, 0.4155], ["Si", 0.8762, 0.1253, 0.4156], ["Si", 0.6251, 0.8752, 0.4134], ["Si", 0.8769, 0.6184, 0.4168], ["Si", 0.9996, 0.2507, 0.369], ["Si", 0.2509, 0.9983, 0.3687], ["Si", 0.9965, 0.7461, 0.3677], ["Si", 0.2521, 0.4982, 0.3691], ["Si", 0.4988, 0.2466, 0.3676], ["Si", 0.7513, 0.0009, 0.3677], ["Si", 0.4984, 0.7456, 0.3696], ["Si", 0.7483, 0.4968, 0.3699], ["Si", 0.125, 0.125, 0.3213], ["Si", 0.375, 0.375, 0.3213], ["Si", 0.125, 0.625, 0.3213], ["Si", 0.375, 0.875, 0.3213], ["Si", 0.625, 0.125, 0.3213], ["Si", 0.875, 0.375, 0.3213], ["Si", 0.625, 0.625, 0.3213], ["Si", 0.875, 0.875, 0.3213], ["Si", 0.0, 0.0, 0.2754], ["Si", 0.25, 0.25, 0.2754], ["Si", 0.0, 0.5, 0.2754], ["Si", 0.25, 0.75, 0.2754], ["Si", 0.5, 0.0, 0.2754], ["Si", 0.75, 0.25, 0.2754], ["Si", 0.5, 0.5, 0.2754], ["Si", 0.75, 0.75, 0.2754], ["Si", 0.125, 0.375, 0.2295], ["Si", 0.375, 0.125, 0.2295], ["Si", 0.125, 0.875, 0.2295], ["Si", 0.375, 0.625, 0.2295], ["Si", 0.625, 0.375, 0.2295], ["Si", 0.875, 0.125, 0.2295], ["Si", 0.625, 0.875, 0.2295], ["Si", 0.875, 0.625, 0.2295], ["Si", 0.0, 0.25, 0.1836], ["Si", 0.25, 0.0, 0.1836], ["Si", 0.0, 0.75, 0.1836], ["Si", 0.25, 0.5, 0.1836], ["Si", 0.5, 0.25, 0.1836], ["Si", 0.75, 0.0, 0.1836], ["Si", 0.5, 0.75, 0.1836], ["Si", 0.75, 0.5, 0.1836], ["Si", 0.125, 0.125, 0.1377], ["Si", 0.375, 0.375, 0.1377], ["Si", 0.125, 0.625, 0.1377], ["Si", 0.375, 0.875, 0.1377], ["Si", 0.625, 0.125, 0.1377], ["Si", 0.875, 0.375, 0.1377], ["Si", 0.625, 0.625, 0.1377], ["Si", 0.875, 0.875, 0.1377], ["Si", 0.0008, 0.9996, 0.0891], ["Si", 0.2461, 0.251, 0.0901], ["Si", 0.9938, 0.5046, 0.0938], ["Si", 0.2442, 0.7544, 0.09], ["Si", 0.4909, 0.008, 0.0931], ["Si", 0.7467, 0.2526, 0.092], ["Si", 0.4941, 0.5047, 0.0909], ["Si", 0.7461, 0.7533, 0.0918], ["Si", 0.1127, 0.3785, 0.0484], ["Si", 0.3667, 0.1241, 0.0423], ["Si", 0.1193, 0.8742, 0.0388], ["Si", 0.3656, 0.6258, 0.0441], ["Si", 0.6161, 0.3756, 0.0462], ["Si", 0.8699, 0.1258, 0.0459], ["Si", 0.6145, 0.8809, 0.0503], ["Si", 0.8727, 0.6288, 0.0466], ["Si", 0.9779, 0.2678, 0.0012], ["Si", 0.2742, 0.9723, 0.9933], ["Si", 0.0054, 0.7261, 0.9943], ["Si", 0.2111, 0.5192, 0.0017], ["Si", 0.5114, 0.2338, 0.9988], ["Si", 0.7165, 0.0226, 0.0047], ["Si", 0.4827, 0.7702, 0.0033], ["Si", 0.7643, 0.4829, 0.0051], ["O", 0.2734, 0.9966, 0.5688], ["O", 0.0618, 0.7644, 0.7698], ["O", 0.2609, 0.8033, 0.841], ["O", 0.5389, 0.2052, 0.5847], ["O", 0.9865, 0.2564, 0.6709], ["O", 0.7048, 0.4845, 0.8705], ["Hf", 0.5992, 0.6339, 0.906], ["O", 0.4575, 0.7716, 0.8837], ["O", 0.2067, 0.0762, 0.7731], ["Hf", 0.6775, 0.0777, 0.6097], ["Hf", 0.0942, 0.3844, 0.8443], ["O", 0.4288, 0.5037, 0.6978], ["Hf", 0.8919, 0.8591, 0.759], ["O", 0.7377, 0.7431, 0.5115], ["O", 0.6214, 0.1335, 0.9935], ["O", 0.9772, 0.429, 0.7971], ["Hf", 0.8616, 0.8471, 0.5453], ["O", 0.9763, 0.9549, 0.8097], ["O", 0.1369, 0.6163, 0.4756], ["O", 0.9799, 0.4254, 0.8937], ["Hf", 0.1011, 0.1124, 0.9022], ["O", 0.2353, 0.5048, 0.8641], ["O", 0.2559, 0.4336, 0.9607], ["Hf", 0.6198, 0.5253, 0.7131], ["O", 0.6407, 0.1869, 0.7094], ["O", 0.6156, 0.3762, 0.666], ["O", 0.2598, 0.6577, 0.6894], ["O", 0.1864, 0.0621, 0.6719], ["O", 0.5118, 0.0248, 0.9181], ["Hf", 0.3682, 0.608, 0.6288], ["O", 0.1123, 0.623, 0.9835], ["O", 0.2147, 0.498, 0.6142], ["O", 0.9311, 0.765, 0.949], ["O", 0.0227, 0.2605, 0.577], ["O", 0.4591, 0.466, 0.6058], ["Hf", 0.2522, 0.4796, 0.7364], ["O", 0.7241, 0.2391, 0.9115], ["O", 0.5628, 0.6805, 0.7474], ["O", 0.2356, 0.3551, 0.7891], ["O", 0.7562, 0.4936, 0.5883], ["O", 0.6301, 0.1227, 0.4777], ["Hf", 0.9079, 0.548, 0.7556], ["O", 0.8735, 0.8751, 0.4702], ["Hf", 0.0035, 0.0596, 0.6623], ["Hf", 0.7853, 0.2786, 0.6733], ["O", 0.8144, 0.0954, 0.6598], ["O", 0.5385, 0.3859, 0.7565], ["O", 0.2918, 0.782, 0.5008], ["Hf", 0.1009, 0.6304, 0.5819], ["O", 0.7882, 0.2913, 0.5101], ["Hf", 0.3828, 0.8484, 0.5516], ["O", 0.4924, 0.7147, 0.5799], ["Hf", 0.8873, 0.3755, 0.5595], ["O", 0.5091, 0.9597, 0.5998], ["Hf", 0.3164, 0.1827, 0.8151], ["Hf", 0.6768, 0.7008, 0.8037], ["O", 0.0275, 0.6986, 0.638], ["Hf", 0.1578, 0.9067, 0.7999], ["O", 0.9806, 0.4802, 0.6118], ["Hf", 0.093, 0.7365, 0.7022], ["O", 0.4588, 0.7516, 0.6641], ["O", 0.9803, 0.9825, 0.9], ["Hf", 0.3535, 0.6392, 0.846], ["O", 0.7176, 0.754, 0.8729], ["Hf", 0.6458, 0.0062, 0.7247], ["O", 0.8691, 0.3746, 0.985], ["Hf", 0.6003, 0.1373, 0.8787], ["O", 0.1979, 0.1886, 0.5014], ["Hf", 0.5982, 0.3919, 0.579], ["Hf", 0.4655, 0.2981, 0.7009], ["Hf", 0.857, 0.1118, 0.8199], ["O", 0.5566, 0.4512, 0.5168], ["Hf", 0.8349, 0.8787, 0.9082], ["O", 0.3258, 0.622, 0.7769], ["O", 0.715, 0.2401, 0.8196], ["O", 0.4791, 0.9496, 0.5071], ["O", 0.2431, 0.0137, 0.9404], ["O", 0.8584, 0.695, 0.7968], ["O", 0.4719, 0.9344, 0.7329], ["O", 0.0041, 0.2015, 0.8487], ["O", 0.7588, 0.9939, 0.5639], ["O", 0.7455, 0.019, 0.8613], ["O", 0.465, 0.2799, 0.9494], ["Hf", 0.8513, 0.6087, 0.6412], ["O", 0.9943, 0.9106, 0.7035], ["O", 0.6588, 0.9349, 0.6642], ["O", 0.8929, 0.6953, 0.7078], ["O", 0.7222, 0.5252, 0.9536], ["O", 0.2602, 0.3409, 0.689], ["O", 0.5708, 0.7142, 0.965], ["O", 0.5368, 0.5939, 0.8314], ["O", 0.7204, 0.5216, 0.775], ["O", 0.4248, 0.1337, 0.668], ["O", 0.7569, 0.9582, 0.9579], ["O", 0.7028, 0.8612, 0.769], ["Hf", 0.3995, 0.7493, 0.7275], ["O", 0.4031, 0.1855, 0.7528], ["Hf", 0.6135, 0.3959, 0.8181], ["O", 0.2398, 0.2231, 0.5998], ["Hf", 0.8132, 0.3939, 0.9133], ["O", 0.4785, 0.2983, 0.8531], ["O", 0.3779, 0.8649, 0.9817], ["O", 0.0816, 0.5446, 0.7239], ["O", 0.7573, 0.2635, 0.6055], ["O", 0.0109, 0.0083, 0.5112], ["Hf", 0.1311, 0.3411, 0.6342], ["Hf", 0.3535, 0.3806, 0.9092], ["Hf", 0.3139, 0.0439, 0.7179], ["O", 0.8184, 0.0523, 0.7565], ["O", 0.3666, 0.3581, 0.4776], ["O", 0.015, 0.007, 0.6007], ["O", 0.0079, 0.7441, 0.5451], ["O", 0.8211, 0.4626, 0.6977], ["O", 0.2579, 0.724, 0.5905], ["O", 0.4483, 0.0572, 0.8371], ["Hf", 0.6099, 0.7879, 0.6245], ["O", 0.6703, 0.6378, 0.6613], ["O", 0.2303, 0.2601, 0.8767], ["O", 0.7929, 0.759, 0.6032], ["O", 0.2193, 0.0316, 0.8545], ["Hf", 0.3769, 0.9407, 0.8866], ["Hf", 0.3874, 0.1134, 0.6032], ["Hf", 0.1173, 0.1063, 0.5551], ["O", 0.4427, 0.5372, 0.9051], ["O", 0.9851, 0.4805, 0.5163], ["O", 0.2463, 0.8654, 0.7357], ["O", 0.0391, 0.2082, 0.9564]]}, "structure_after_r2scan_melt": {"lattice_angstrom": [[10.88, 0.0, 0.0], [0.0, 10.88, 0.0], [0.0, 0.0, 29.631]], "sites_fractional": [["Si", 0.9774, 0.9746, 0.4679], ["Si", 0.2726, 0.2489, 0.4563], ["Si", 0.0288, 0.5143, 0.4596], ["Si", 0.2182, 0.7396, 0.4585], ["Si", 0.516, 0.0139, 0.452], ["Si", 0.7311, 0.207, 0.4642], ["Si", 0.4864, 0.4305, 0.4681], ["Si", 0.7623, 0.7683, 0.464], ["Si", 0.133, 0.3727, 0.4136], ["Si", 0.3821, 0.126, 0.4056], ["Si", 0.1107, 0.8785, 0.4144], ["Si", 0.3655, 0.6401, 0.4118], ["Si", 0.6313, 0.3575, 0.417], ["Si", 0.8788, 0.114, 0.4178], ["Si", 0.6338, 0.8712, 0.4126], ["Si", 0.8772, 0.6251, 0.4177], ["Si", 0.0002, 0.2484, 0.3699], ["Si", 0.2463, 0.996, 0.3678], ["Si", 0.9963, 0.7499, 0.3672], ["Si", 0.2499, 0.503, 0.3671], ["Si", 0.5042, 0.2527, 0.3637], ["Si", 0.753, 0.9999, 0.3676], ["Si", 0.5033, 0.7528, 0.3665], ["Si", 0.7513, 0.4968, 0.3717], ["Si", 0.125, 0.125, 0.3213], ["Si", 0.375, 0.375, 0.3213], ["Si", 0.125, 0.625, 0.3213], ["Si", 0.375, 0.875, 0.3213], ["Si", 0.625, 0.125, 0.3213], ["Si", 0.875, 0.375, 0.3213], ["Si", 0.625, 0.625, 0.3213], ["Si", 0.875, 0.875, 0.3213], ["Si", 0.0, 0.0, 0.2754], ["Si", 0.25, 0.25, 0.2754], ["Si", 0.0, 0.5, 0.2754], ["Si", 0.25, 0.75, 0.2754], ["Si", 0.5, 0.0, 0.2754], ["Si", 0.75, 0.25, 0.2754], ["Si", 0.5, 0.5, 0.2754], ["Si", 0.75, 0.75, 0.2754], ["Si", 0.125, 0.375, 0.2295], ["Si", 0.375, 0.125, 0.2295], ["Si", 0.125, 0.875, 0.2295], ["Si", 0.375, 0.625, 0.2295], ["Si", 0.625, 0.375, 0.2295], ["Si", 0.875, 0.125, 0.2295], ["Si", 0.625, 0.875, 0.2295], ["Si", 0.875, 0.625, 0.2295], ["Si", 0.0, 0.25, 0.1836], ["Si", 0.25, 0.0, 0.1836], ["Si", 0.0, 0.75, 0.1836], ["Si", 0.25, 0.5, 0.1836], ["Si", 0.5, 0.25, 0.1836], ["Si", 0.75, 0.0, 0.1836], ["Si", 0.5, 0.75, 0.1836], ["Si", 0.75, 0.5, 0.1836], ["Si", 0.125, 0.125, 0.1377], ["Si", 0.375, 0.375, 0.1377], ["Si", 0.125, 0.625, 0.1377], ["Si", 0.375, 0.875, 0.1377], ["Si", 0.625, 0.125, 0.1377], ["Si", 0.875, 0.375, 0.1377], ["Si", 0.625, 0.625, 0.1377], ["Si", 0.875, 0.875, 0.1377], ["Si", 0.9967, 0.0031, 0.0913], ["Si", 0.2468, 0.2513, 0.0905], ["Si", 0.9942, 0.5004, 0.0923], ["Si", 0.249, 0.7522, 0.0913], ["Si", 0.4965, 0.0051, 0.0918], ["Si", 0.7466, 0.2543, 0.0918], ["Si", 0.4976, 0.5043, 0.0906], ["Si", 0.7415, 0.757, 0.0909], ["Si", 0.1166, 0.3789, 0.0449], ["Si", 0.372, 0.1283, 0.0445], ["Si", 0.1228, 0.8788, 0.0451], ["Si", 0.3723, 0.6304, 0.0437], ["Si", 0.6174, 0.378, 0.0443], ["Si", 0.8697, 0.1302, 0.0455], ["Si", 0.6171, 0.8813, 0.045], ["Si", 0.8687, 0.6297, 0.0463], ["Si", 0.9707, 0.2749, 0.0007], ["Si", 0.2755, 0.9787, 0.0008], ["Si", 0.0109, 0.736, 0.0017], ["Si", 0.2185, 0.5318, 0.0019], ["Si", 0.5111, 0.2405, 0.999], ["Si", 0.7164, 0.0348, 0.0017], ["Si", 0.4784, 0.7704, 0.9991], ["Si", 0.7655, 0.4867, 0.999], ["O", 0.5764, 0.1845, 0.6137], ["O", 0.9722, 0.7875, 0.8515], ["O", 0.2178, 0.656, 0.8376], ["O", 0.6491, 0.9691, 0.5924], ["O", 0.3472, 0.9113, 0.6173], ["O", 0.5439, 0.709, 0.9562], ["Hf", 0.392, 0.6051, 0.818], ["O", 0.7051, 0.2655, 0.8971], ["O", 0.3655, 0.0326, 0.7576], ["Hf", 0.9775, 0.9214, 0.5639], ["Hf", 0.8371, 0.3973, 0.9008], ["O", 0.2287, 0.4707, 0.5701], ["Hf", 0.009, 0.9487, 0.8251], ["O", 0.6216, 0.1034, 0.4785], ["O", 0.6148, 0.137, 0.9867], ["O", 0.7884, 0.912, 0.6915], ["Hf", 0.1968, 0.652, 0.5539], ["O", 0.7256, 0.5253, 0.9464], ["O", 0.2054, 0.7036, 0.6184], ["O", 0.71, 0.7847, 0.887], ["Hf", 0.1249, 0.129, 0.9114], ["O", 0.4523, 0.5548, 0.8871], ["O", 0.0164, 0.2306, 0.9507], ["Hf", 0.9215, 0.1892, 0.6527], ["O", 0.591, 0.7088, 0.6076], ["O", 0.6337, 0.866, 0.7633], ["O", 0.7877, 0.279, 0.605], ["O", 0.5374, 0.8298, 0.6727], ["O", 0.5769, 0.6739, 0.8288], ["Hf", 0.4056, 0.4145, 0.5691], ["O", 0.1147, 0.634, 0.9883], ["O", 0.4376, 0.5638, 0.4522], ["O", 0.8896, 0.9302, 0.7723], ["O", 0.237, 0.3694, 0.6805], ["O", 0.7726, 0.5187, 0.5642], ["Hf", 0.9615, 0.2964, 0.7824], ["O", 0.1622, 0.8872, 0.7946], ["O", 0.9681, 0.5162, 0.8841], ["O", 0.3036, 0.8211, 0.697], ["O", 0.3453, 0.2767, 0.6049], ["O", 0.8791, 0.0694, 0.5944], ["Hf", 0.6779, 0.5131, 0.793], ["O", 0.6791, 0.7044, 0.5033], ["Hf", 0.7049, 0.8411, 0.6336], ["Hf", 0.1809, 0.2115, 0.7095], ["O", 0.8367, 0.16, 0.7781], ["O", 0.84, 0.7894, 0.592], ["O", 0.2535, 0.7911, 0.5092], ["Hf", 0.9878, 0.6967, 0.6248], ["O", 0.9758, 0.4334, 0.5018], ["Hf", 0.2728, 0.9959, 0.5229], ["O", 0.1336, 0.6156, 0.479], ["Hf", 0.6406, 0.331, 0.6518], ["O", 0.2802, 0.5764, 0.7554], ["Hf", 0.4715, 0.8914, 0.7307], ["Hf", 0.3813, 0.4603, 0.7172], ["O", 0.3958, 0.5772, 0.6683], ["Hf", 0.1854, 0.928, 0.6541], ["O", 0.0156, 0.5388, 0.5856], ["Hf", 0.8893, 0.5145, 0.7098], ["O", 0.3403, 0.4247, 0.8358], ["O", 0.387, 0.1631, 0.8249], ["Hf", 0.2005, 0.7453, 0.7504], ["O", 0.8984, 0.283, 0.8487], ["Hf", 0.8944, 0.7857, 0.732], ["O", 0.8678, 0.3803, 0.9797], ["Hf", 0.322, 0.9803, 0.82], ["O", 0.2178, 0.1436, 0.4893], ["Hf", 0.7149, 0.1298, 0.5716], ["Hf", 0.4095, 0.1073, 0.6178], ["Hf", 0.7297, 0.1847, 0.8388], ["O", 0.5413, 0.4516, 0.5187], ["Hf", 0.0498, 0.6018, 0.8344], ["O", 0.0242, 0.6597, 0.7676], ["O", 0.3784, 0.7902, 0.7828], ["O", 0.4198, 0.9409, 0.4833], ["O", 0.2198, 0.045, 0.956], ["O", 0.5227, 0.327, 0.7049], ["O", 0.5046, 0.5197, 0.768], ["O", 0.4576, 0.3017, 0.9532], ["O", 0.8642, 0.8694, 0.4865], ["O", 0.7792, 0.6383, 0.7532], ["O", 0.266, 0.4831, 0.9537], ["Hf", 0.4933, 0.1982, 0.7651], ["O", 0.0716, 0.8129, 0.7057], ["O", 0.0624, 0.0889, 0.6756], ["O", 0.772, 0.2444, 0.5166], ["O", 0.3251, 0.2912, 0.7542], ["O", 0.2891, 0.0905, 0.6725], ["O", 0.949, 0.7874, 0.9553], ["O", 0.466, 0.9203, 0.8561], ["O", 0.0903, 0.4141, 0.8092], ["O", 0.0204, 0.8811, 0.6295], ["O", 0.7746, 0.9806, 0.9564], ["O", 0.6155, 0.0758, 0.7985], ["Hf", 0.411, 0.7307, 0.6323], ["O", 0.625, 0.3126, 0.7985], ["Hf", 0.736, 0.0398, 0.739], ["O", 0.02, 0.3114, 0.6111], ["Hf", 0.6169, 0.6281, 0.9004], ["O", 0.1153, 0.1841, 0.773], ["O", 0.3755, 0.8749, 0.9845], ["O", 0.9897, 0.0095, 0.8919], ["O", 0.045, 0.7514, 0.5544], ["O", 0.8388, 0.4266, 0.7687], ["Hf", 0.2388, 0.2795, 0.8195], ["Hf", 0.3608, 0.3988, 0.9089], ["Hf", 0.6262, 0.8805, 0.8327], ["O", 0.77, 0.1746, 0.6884], ["O", 0.3679, 0.344, 0.4864], ["O", 0.0478, 0.5503, 0.6704], ["O", 0.1482, 0.994, 0.5732], ["O", 0.7719, 0.995, 0.8534], ["O", 0.5526, 0.4437, 0.6069], ["O", 0.8555, 0.6827, 0.6733], ["Hf", 0.6207, 0.6024, 0.5544], ["O", 0.9972, 0.309, 0.7067], ["O", 0.2286, 0.2748, 0.8912], ["O", 0.402, 0.6254, 0.5679], ["O", 0.5566, 0.0671, 0.7159], ["Hf", 0.8573, 0.8822, 0.9106], ["Hf", 0.1361, 0.4365, 0.6291], ["Hf", 0.9015, 0.4008, 0.5614], ["O", 0.7231, 0.5038, 0.8598], ["O", 0.3979, 0.0873, 0.5535], ["O", 0.7713, 0.4426, 0.6719], ["O", 0.1701, 0.07, 0.8457]]}, "structure_after_r2scan": {"lattice_angstrom": [[10.88, 0.0, 0.0], [0.0, 10.88, 0.0], [0.0, 0.0, 29.631]], "sites_fractional": [["Si", 0.9782, 0.9707, 0.4698], ["Si", 0.2745, 0.2413, 0.4556], ["Si", 0.0288, 0.5082, 0.4564], ["Si", 0.2164, 0.7337, 0.4573], ["Si", 0.5235, 0.0164, 0.4601], ["Si", 0.7349, 0.2145, 0.466], ["Si", 0.4864, 0.4308, 0.4754], ["Si", 0.7701, 0.7596, 0.4642], ["Si", 0.136, 0.3662, 0.4132], ["Si", 0.3927, 0.1214, 0.4089], ["Si", 0.1101, 0.8775, 0.4146], ["Si", 0.3684, 0.6347, 0.4151], ["Si", 0.6283, 0.3613, 0.4203], ["Si", 0.8796, 0.1138, 0.4195], ["Si", 0.6346, 0.8727, 0.4168], ["Si", 0.8823, 0.6254, 0.416], ["Si", 0.9987, 0.2462, 0.3697], ["Si", 0.2498, 0.9975, 0.3686], ["Si", 0.9978, 0.7489, 0.3663], ["Si", 0.2529, 0.5002, 0.3674], ["Si", 0.5069, 0.2543, 0.3659], ["Si", 0.7522, 0.0003, 0.3688], ["Si", 0.5026, 0.7528, 0.3692], ["Si", 0.7497, 0.4982, 0.3715], ["Si", 0.125, 0.125, 0.3213], ["Si", 0.375, 0.375, 0.3213], ["Si", 0.125, 0.625, 0.3213], ["Si", 0.375, 0.875, 0.3213], ["Si", 0.625, 0.125, 0.3213], ["Si", 0.875, 0.375, 0.3213], ["Si", 0.625, 0.625, 0.3213], ["Si", 0.875, 0.875, 0.3213], ["Si", 0.0, 0.0, 0.2754], ["Si", 0.25, 0.25, 0.2754], ["Si", 0.0, 0.5, 0.2754], ["Si", 0.25, 0.75, 0.2754], ["Si", 0.5, 0.0, 0.2754], ["Si", 0.75, 0.25, 0.2754], ["Si", 0.5, 0.5, 0.2754], ["Si", 0.75, 0.75, 0.2754], ["Si", 0.125, 0.375, 0.2295], ["Si", 0.375, 0.125, 0.2295], ["Si", 0.125, 0.875, 0.2295], ["Si", 0.375, 0.625, 0.2295], ["Si", 0.625, 0.375, 0.2295], ["Si", 0.875, 0.125, 0.2295], ["Si", 0.625, 0.875, 0.2295], ["Si", 0.875, 0.625, 0.2295], ["Si", 0.0, 0.25, 0.1836], ["Si", 0.25, 0.0, 0.1836], ["Si", 0.0, 0.75, 0.1836], ["Si", 0.25, 0.5, 0.1836], ["Si", 0.5, 0.25, 0.1836], ["Si", 0.75, 0.0, 0.1836], ["Si", 0.5, 0.75, 0.1836], ["Si", 0.75, 0.5, 0.1836], ["Si", 0.125, 0.125, 0.1377], ["Si", 0.375, 0.375, 0.1377], ["Si", 0.125, 0.625, 0.1377], ["Si", 0.375, 0.875, 0.1377], ["Si", 0.625, 0.125, 0.1377], ["Si", 0.875, 0.375, 0.1377], ["Si", 0.625, 0.625, 0.1377], ["Si", 0.875, 0.875, 0.1377], ["Si", 0.9983, 0.0034, 0.0897], ["Si", 0.2472, 0.251, 0.0894], ["Si", 0.9964, 0.5011, 0.091], ["Si", 0.2483, 0.7515, 0.0914], ["Si", 0.498, 0.0027, 0.0915], ["Si", 0.7467, 0.2548, 0.0911], ["Si", 0.4982, 0.502, 0.0898], ["Si", 0.7472, 0.752, 0.0902], ["Si", 0.1195, 0.3778, 0.0431], ["Si", 0.3757, 0.1275, 0.0433], ["Si", 0.124, 0.8761, 0.0439], ["Si", 0.3726, 0.6281, 0.0439], ["Si", 0.6216, 0.3775, 0.042], ["Si", 0.8686, 0.1304, 0.044], ["Si", 0.6205, 0.878, 0.0446], ["Si", 0.8713, 0.6263, 0.0435], ["Si", 0.971, 0.2751, 0.9976], ["Si", 0.2775, 0.974, 0.9999], ["Si", 0.015, 0.7328, 0.9988], ["Si", 0.2218, 0.5284, 0.9995], ["Si", 0.5155, 0.2351, 0.9952], ["Si", 0.7195, 0.0279, 0.9999], ["Si", 0.4824, 0.7684, 0.9975], ["Si", 0.7658, 0.4842, 0.996], ["O", 0.5555, 0.2434, 0.6012], ["O", 0.9761, 0.7792, 0.8461], ["O", 0.2179, 0.6457, 0.8267], ["O", 0.6015, 0.0175, 0.6026], ["O", 0.3622, 0.912, 0.6143], ["O", 0.5469, 0.7068, 0.954], ["Hf", 0.4, 0.5944, 0.8122], ["O", 0.7055, 0.2673, 0.8932], ["O", 0.3701, 0.0224, 0.7555], ["Hf", 0.9654, 0.9075, 0.5647], ["Hf", 0.8368, 0.3967, 0.8968], ["O", 0.255, 0.4648, 0.5671], ["Hf", 0.0169, 0.9409, 0.8225], ["O", 0.6298, 0.1108, 0.4886], ["O", 0.6167, 0.1286, 0.9834], ["O", 0.7939, 0.9119, 0.6872], ["Hf", 0.2011, 0.6438, 0.5528], ["O", 0.7264, 0.5217, 0.9434], ["O", 0.219, 0.7217, 0.6126], ["O", 0.716, 0.7777, 0.8836], ["Hf", 0.1254, 0.1222, 0.9102], ["O", 0.4539, 0.5523, 0.8842], ["O", 0.0153, 0.223, 0.9489], ["Hf", 0.9221, 0.1837, 0.6493], ["O", 0.5853, 0.7508, 0.5948], ["O", 0.6366, 0.8635, 0.76], ["O", 0.791, 0.2881, 0.6038], ["O", 0.5507, 0.8089, 0.6713], ["O", 0.5814, 0.6696, 0.825], ["Hf", 0.4289, 0.4257, 0.5902], ["O", 0.1197, 0.6314, 0.9857], ["O", 0.4375, 0.5628, 0.4573], ["O", 0.8931, 0.9277, 0.7704], ["O", 0.2107, 0.3629, 0.687], ["O", 0.8118, 0.5454, 0.5765], ["Hf", 0.9613, 0.2869, 0.7801], ["O", 0.1697, 0.8806, 0.7937], ["O", 0.9753, 0.5078, 0.8789], ["O", 0.3141, 0.803, 0.6924], ["O", 0.328, 0.2922, 0.6185], ["O", 0.8501, 0.0564, 0.5913], ["Hf", 0.687, 0.5202, 0.7883], ["O", 0.6956, 0.6834, 0.5027], ["Hf", 0.6896, 0.874, 0.6298], ["Hf", 0.1747, 0.1922, 0.7081], ["O", 0.8323, 0.1564, 0.7738], ["O", 0.8153, 0.7971, 0.5885], ["O", 0.2526, 0.7884, 0.508], ["Hf", 0.9495, 0.6621, 0.6107], ["O", 0.9594, 0.4338, 0.4963], ["Hf", 0.2635, 0.9965, 0.5253], ["O", 0.1364, 0.6076, 0.4776], ["Hf", 0.6565, 0.3354, 0.6564], ["O", 0.2901, 0.5711, 0.748], ["Hf", 0.4731, 0.8842, 0.7269], ["Hf", 0.3743, 0.4415, 0.7126], ["O", 0.3787, 0.5299, 0.6516], ["Hf", 0.1767, 0.9087, 0.6476], ["O", 0.0467, 0.5212, 0.5758], ["Hf", 0.9148, 0.5187, 0.7107], ["O", 0.3469, 0.4153, 0.8327], ["O", 0.3935, 0.1579, 0.8224], ["Hf", 0.2076, 0.7406, 0.7482], ["O", 0.9018, 0.2702, 0.8462], ["Hf", 0.9027, 0.7898, 0.7253], ["O", 0.87, 0.3799, 0.9768], ["Hf", 0.3298, 0.9747, 0.8179], ["O", 0.2081, 0.1383, 0.4875], ["Hf", 0.6985, 0.1534, 0.5692], ["Hf", 0.4156, 0.1061, 0.6195], ["Hf", 0.7304, 0.1793, 0.8364], ["O", 0.5415, 0.4505, 0.5267], ["Hf", 0.0492, 0.5872, 0.8261], ["O", 0.0303, 0.6464, 0.7568], ["O", 0.3851, 0.7843, 0.7787], ["O", 0.4285, 0.9569, 0.495], ["O", 0.2213, 0.0349, 0.9538], ["O", 0.5199, 0.315, 0.7011], ["O", 0.5109, 0.5123, 0.7625], ["O", 0.4619, 0.2961, 0.9488], ["O", 0.8643, 0.8664, 0.4876], ["O", 0.7894, 0.6479, 0.7539], ["O", 0.2707, 0.4775, 0.9514], ["Hf", 0.4971, 0.1898, 0.7632], ["O", 0.0841, 0.8322, 0.707], ["O", 0.0577, 0.0749, 0.6687], ["O", 0.7836, 0.2608, 0.5171], ["O", 0.3268, 0.2799, 0.7515], ["O", 0.2858, 0.0784, 0.6695], ["O", 0.9539, 0.7815, 0.9526], ["O", 0.4722, 0.9116, 0.8527], ["O", 0.0998, 0.4038, 0.8044], ["O", 0.009, 0.8429, 0.6273], ["O", 0.7785, 0.9708, 0.9548], ["O", 0.6167, 0.0658, 0.7963], ["Hf", 0.4116, 0.7329, 0.6278], ["O", 0.6278, 0.3036, 0.7945], ["Hf", 0.7355, 0.0341, 0.7359], ["O", 0.0247, 0.2937, 0.6033], ["Hf", 0.619, 0.6253, 0.898], ["O", 0.1147, 0.1723, 0.7721], ["O", 0.378, 0.8714, 0.9829], ["O", 0.9932, 0.0016, 0.8893], ["O", 0.0317, 0.7378, 0.5508], ["O", 0.8625, 0.439, 0.7726], ["Hf", 0.2407, 0.2704, 0.8177], ["Hf", 0.3643, 0.3955, 0.9055], ["Hf", 0.6332, 0.8752, 0.8289], ["O", 0.76, 0.171, 0.6811], ["O", 0.3711, 0.3352, 0.4826], ["O", 0.0399, 0.5277, 0.6585], ["O", 0.1397, 0.975, 0.5776], ["O", 0.7715, 0.9916, 0.854], ["O", 0.5982, 0.4798, 0.6146], ["O", 0.8667, 0.673, 0.6727], ["Hf", 0.633, 0.6063, 0.5596], ["O", 0.9885, 0.2872, 0.705], ["O", 0.2262, 0.2725, 0.8885], ["O", 0.4165, 0.6243, 0.5691], ["O", 0.5599, 0.0586, 0.711], ["Hf", 0.8597, 0.878, 0.9076], ["Hf", 0.1572, 0.411, 0.6227], ["Hf", 0.9077, 0.3969, 0.5585], ["O", 0.7275, 0.5025, 0.8558], ["O", 0.3592, 0.1119, 0.5595], ["O", 0.7717, 0.44, 0.6861], ["O", 0.1796, 0.0653, 0.8462]]}, "definitions": "The barrier for holes is the channel's valence edge less the insulator's, and that for electrons is the insulator's conduction edge less the channel's. By our own rule, the glass's valence edge passes over one filled level for every 20 anions, which in oxides usually puts it 0.2 to 0.7 eV under the highest, and with nitrogen can put it further. Its conduction edge passes over up to as many empty levels that are spread over fewer than ten atoms.", "run_times": ["r²SCAN and HSE06 on the channel's crystal in our DFT code (8 atoms): 26 s on 16 vCPUs (Intel Xeon).", "melt, quench and vibrations of the glass with PET-MAD, 6 runs (99 atoms): 858 to 1,550 s each on 4 vCPUs (AMD EPYC, Intel Xeon).", "r²SCAN relaxation of the glass in our DFT code, 6 runs (99 atoms): 121 to 575 s each on 16 vCPUs (AMD EPYC, Intel Xeon).", "levels of the glass in our DFT code, once with HSE06 and twice with dielectric-dependent PBE0, 6 runs (99 atoms): 457 to 883 s each on 16 vCPUs (AMD EPYC, Intel Xeon).", "melt and quench of the insulator on the channel with PET-MAD, 10 runs (215 atoms): 598 to 1,640 s each on 16 vCPUs (AMD EPYC, Intel Xeon).", "r²SCAN dynamics of the stack in our DFT code, 390 runs (215 atoms): 510 to 4,193 s each on 16 vCPUs (AMD EPYC, Intel Xeon).", "r²SCAN relaxation of the stack in our DFT code, 20 runs (215 atoms): 111 to 250 s each on 16 vCPUs (AMD EPYC, Intel Xeon)."]}